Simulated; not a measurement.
{"series": "Selective deposition: Mo(CO)₆ [hexacarbonylmolybdenum] on each surface", "what_changes": "the surface", "about": "These values are gathered from the members' own records, and the series may have further members that aren't given here. A pair of members is compared in the methods that have both. The methods disagree on it if two put it in opposite orders, each by more than any stated margin, and it's otherwise too close to tell if one is within that margin. Signs are counted likewise. A percentage is null where the mean size is within the margin. Agreement between methods doesn't show that they're right.", "quantities": [{"quantity": "the whole molecule's adsorption energy, in eV"}, {"quantity": "the energy of the fastest reaction's top, from the reactants, in eV", "methods_and_checks": ["Plane-wave PAW DFT on slabs in the DFT code. Learned potentials proposed the structures, r²SCAN+rVV10 converged them, and any other method is a single point on those. Energies have no zero-point terms. The fastest of the searched reactions is taken for each member, by transition-state theory at 250 °C and 10 Pa, so its sort can change along the series. No rate can exceed the gas's collisions with a site. A star marks what is bound to the surface, and an amorphous face is one small patch, whose sites may not be typical. A product can fall back until its by-product leaves, or until a further step uses it up, which is assumed to take a second. An H atom that splits off an arriving molecule on a metal is assumed not to return. This method's transition states missed our check against measurements: r²SCAN+rVV10 put 18 of 19, mostly of small molecules on silicon and metals, lower against the gas than experiments do, and was off by 0.38 eV on average (76% of their mean size, or 3.7 decades in a rate at 250 °C), and rev-vdW-DF2 by 0.30 eV (59%). A second check judged r²SCAN+rVV10's mean errors by pass marks that we fixed beforehand. Its measurements are mostly of small molecules, and its desorptions mostly of weakly bound ones, near 200 K. The 55 free-energy barriers to desorption from metals were 22% off, mostly too high, which passes, but is no better than guessing one value for all (rev-vdW-DF2 was 30% off, mostly too low, and misses). Without Au and Ag r²SCAN+rVV10's error is 32%, which would miss. The 31 on bare oxides and graphite were 18% off, which passes (rev-vdW-DF2 was 29% off, and misses). The 20 prefactors of desorption were 1.5 decades off, mostly too high, which only just passes, but is no better than guessing one value for all. The 16 free-energy barriers to a first reaction on metals were 26% off, mostly too low, which misses (rev-vdW-DF2 was 26% off, mostly too low, and misses). The 14 free-energy barriers to a layer's decomposition on metals were 51% off, mostly too high, which misses, and is no better than guessing one value for all (rev-vdW-DF2 was 50% off, and misses). The worst was four times too high, in a perfect layer that left its fragments no free site, and 3 more layers gave no value. The 10 chances that a precursor reacts at a collision were 4.2 decades off, too high in 8, which misses, and is no better than guessing one value for all (rev-vdW-DF2 was 4.0 decades off, too high in 8, and misses). About half of those references are our estimates from the dose that saturates a face, whereas the calculation is for its best site. The 12 chances that H₂ or CH₄ reacts at a collision with a metal were 1.6 decades off, too high in 12, which passes (rev-vdW-DF2 was 1.0 decades off, too high in 10, and passes). The 43 full layers' densities were 27% off, which misses. On metals the outcome was right for 42 of 43 molecules that react on heating, and 18 of 27 that leave whole, which misses. Another 5 of its slowest cases hadn't ended. No rate was checked for a precursor of Mo, Ru or Hf, on a native oxide, or for any precursor on a layer. These are calculated steps on ideal slabs, and no forecast of whether or where a film grows, even where the methods agree. A rule that we built on such steps called 22 of 50 published cases of selective deposition rightly (44%), where always saying “no selectivity” gets 25."], "members": [{"member": "4H-SiC(0001), with one H on each top Si atom", "note": "Mo(CO)₆ → Mo(CO)₅* + CO. Its saddle is very loose, or another motion's.", "r²SCAN+rVV10": 1.3, "rev-vdW-DF2": 1.32, "optB88-vdW": 1.1, "HSE06-D3(BJ)": 1.04, "ωB97M-V": 1.05}, {"member": "4H-SiC(0001), with one OH on each top Si atom", "note": "Mo(CO)₆ → Mo(CO)₅* + CO.", "r²SCAN+rVV10": 1.07, "rev-vdW-DF2": 1.2, "optB88-vdW": 0.93, "HSE06-D3(BJ)": 0.99}, {"member": "AlN(0001), with NH₂ on three in four of the top Al atoms and NH₃ on the rest", "note": "Mo(CO)₆ → Mo(CO)₅* + CO.", "r²SCAN+rVV10": 0.95, "rev-vdW-DF2": 1.09, "optB88-vdW": 0.81, "HSE06-D3(BJ)": 0.89, "ωB97M-V": 0.84}, {"member": "Co(0001), with a full layer of H in fcc hollows", "note": "Mo(CO)₆ → Mo(CO)₅* + CO*. A ligand's leaving with one of the face's H wasn't among the sorts that were searched, and its top might be lower.", "r²SCAN+rVV10": 0.69, "rev-vdW-DF2": 0.95, "optB88-vdW": 0.71}, {"member": "Cu(100), with half a layer of Cl in fourfold hollows (c(2×2))", "note": "Mo(CO)₆ → Mo(CO)₅* + CO*, and then CO leaves to the gas. Its by-product was taken away and the rest relaxed. A short scan of any bond that held it met nothing harder than the reaction itself, but no saddle was searched for, so the rate is an upper limit.", "r²SCAN+rVV10": 1.05, "rev-vdW-DF2": 1.15, "optB88-vdW": 0.9}, {"member": "Cu₂O(100) with 5.6 bridging OH per nm² (a model of copper's native oxide)", "note": "Mo(CO)₆ → Mo(CO)₅* + CO.", "r²SCAN+rVV10": 0.33, "rev-vdW-DF2": 0.7, "optB88-vdW": 0.47, "HSE06-D3(BJ)": 0.56}, {"member": "GaN(0001), with OH on three in four of the top Ga atoms and H₂O on the rest", "note": "Mo(CO)₆ → Mo(CO)₅* + CO.", "r²SCAN+rVV10": 0.92, "rev-vdW-DF2": 1.11, "optB88-vdW": 0.84, "ωB97M-V": 0.89}, {"member": "Ge(100)-(2×1), with one H on each dimer atom", "note": "Mo(CO)₆ → Mo(CO)₅* + CO. Our H-terminated Ge(100) is taken to keep all its H, but a dimer's loss of H₂ costs only 1.3 eV on average in r²SCAN+rVV10. So a hot face has some bare dimers, whose reactions are left out, and can outweigh those that are given.", "rev-vdW-DF2": 0.99, "optB88-vdW": 0.76, "HSE06-D3(BJ)": 0.73, "ωB97M-V": 0.77}, {"member": "Mo(110), with half a layer of O in threefold hollows (2×1)", "note": "Mo(CO)₆ → Mo(CO)₅* + CO*. A path with no barrier was found."}, {"member": "Si(100)-(2×1), with one Cl on each dimer atom", "note": "Mo(CO)₆ → Mo(CO)₅* + CO.", "r²SCAN+rVV10": 1.21, "rev-vdW-DF2": 1.28, "optB88-vdW": 1.04, "HSE06-D3(BJ)": 1.12}, {"member": "Si(100)-(2×1), with one H on each dimer atom", "note": "Mo(CO)₆ → Mo(CO)₅* + CO. Our H-terminated Si(100) is taken to keep all its H, but a dimer's loss of H₂ costs only 2.2 eV on average in r²SCAN+rVV10. So a hot face has some bare dimers, whose reactions are left out, and can outweigh those that are given.", "r²SCAN+rVV10": 1.03, "rev-vdW-DF2": 1.05, "optB88-vdW": 0.84, "HSE06-D3(BJ)": 0.84, "ωB97M-V": 0.88}, {"member": "Si(100)-(2×1), with one NH₂ and one H on each dimer, and every NH₂ on the same side of the row", "note": "Mo(CO)₆ → Mo(CO)₅* + CO.", "r²SCAN+rVV10": 0.86, "rev-vdW-DF2": 0.89, "optB88-vdW": 0.7, "HSE06-D3(BJ)": 0.81, "ωB97M-V": 0.89}, {"member": "Si(100)-(2×1), with one OH and one H on each dimer, and every OH on the same side of the row", "note": "Mo(CO)₆ → Mo(CO)₅* + CO.", "r²SCAN+rVV10": 0.83, "rev-vdW-DF2": 0.89, "optB88-vdW": 0.68, "HSE06-D3(BJ)": 0.79, "ωB97M-V": 0.84}, {"member": "Si(110), with one H on each top Si atom", "note": "Mo(CO)₆ → Mo(CO)₅* + CO. D3's coefficients for Mo switch near these structures, by a step of about 0.09 eV for each such atom, so HSE06-D3(BJ)'s values are less sure.", "r²SCAN+rVV10": 1.18, "rev-vdW-DF2": 1.2, "optB88-vdW": 0.99, "HSE06-D3(BJ)": 1.0, "ωB97M-V": 1.01}, {"member": "Si₀.₅Ge₀.₅(100), with OH on each dimer's Si and H on its Ge, on alternate sides of the row", "note": "Mo(CO)₆ → Mo(CO)₅* + CO.", "r²SCAN+rVV10": 0.67, "rev-vdW-DF2": 0.74, "optB88-vdW": 0.53, "HSE06-D3(BJ)": 0.62, "ωB97M-V": 0.66}, {"member": "Si₀.₅Ge₀.₅(100)-(2×1), with one H on each dimer atom", "note": "Mo(CO)₆ → Mo(CO)₅* + CO. Our H-terminated SiGe(100) is taken to keep all its H, but a dimer's loss of H₂ costs only 1.7 eV on average in r²SCAN+rVV10. So a hot face has some bare dimers, whose reactions are left out, and can outweigh those that are given.", "r²SCAN+rVV10": 0.95, "rev-vdW-DF2": 1.0, "optB88-vdW": 0.78, "HSE06-D3(BJ)": 0.77, "ωB97M-V": 0.84}, {"member": "TiN(111), with a full layer of F in the places of the next N", "note": "Mo(CO)₆ → Mo(CO)₅* + CO. Its saddle is very loose, or another motion's.", "r²SCAN+rVV10": 1.16, "rev-vdW-DF2": 1.3, "optB88-vdW": 1.01}, {"member": "TiN(111), with a full layer of NH in the places of the next N", "note": "Mo(CO)₆ → Mo(CO)₅* + CO. Another proposed path, which might be lower, came to nothing in DFT.", "r²SCAN+rVV10": 0.83, "rev-vdW-DF2": 0.93, "optB88-vdW": 0.69}, {"member": "TiN(111), with a full layer of O in the places of the next N, and H on one O in three", "note": "Mo(CO)₆ → Mo(CO)₅* + CO. Its saddle is very loose, or another motion's. Our oxidised TiN ends in a closed, ordered layer, in which each O is bonded to three Ti, with no terminal OH or open Ti. In r²SCAN+rVV10 at 250 °C, eight inhibitors reacted 3 to 26 decades more slowly on it than on our amorphous TiO₂, so a real, disordered oxide on TiN may be far more reactive.", "r²SCAN+rVV10": 0.8, "rev-vdW-DF2": 0.92, "optB88-vdW": 0.66}, {"member": "W(110), with half a layer of O in threefold hollows (2×1)", "note": "Mo(CO)₆ → Mo(CO)₅* + CO*. The bound molecule has a bond far longer than in the gas (C–O, by 23%), so it's only loosely called whole.", "r²SCAN+rVV10": -0.87, "rev-vdW-DF2": -0.45, "optB88-vdW": -0.45}, {"member": "aminated monoclinic HfO₂(001), with 3.8 bridging NH₂ and 3.8 bridging OH per nm²", "note": "Mo(CO)₆ → Mo(CO)₅* + CO. Another reaction is quicker, but mostly turns back (Mo(CO)₆ → MoC₆O₆*, with new covalent bonds).", "r²SCAN+rVV10": 0.66, "rev-vdW-DF2": 0.92, "optB88-vdW": 0.64, "HSE06-D3(BJ)": 0.57, "ωB97M-V": 0.6}, {"member": "amorphous HfO₂ with 6.7 F per nm²", "note": "Mo(CO)₆ → Mo(CO)₅* + CO. The face has rearranged under the bound molecule, in that 1 of its Hf–F bonds parted. The binding includes that, and no barrier to it was searched for. D3's coefficients for Mo switch near these structures, by a step of about 0.08 eV for each such atom, so HSE06-D3(BJ)'s values are less sure.", "r²SCAN+rVV10": 0.41, "rev-vdW-DF2": 0.74, "optB88-vdW": 0.41, "HSE06-D3(BJ)": 0.47, "ωB97M-V": 0.53}, {"member": "amorphous HfO₂ with 6.7 OH per nm²", "note": "Mo(CO)₆ → Mo(CO)₅* + CO.", "r²SCAN+rVV10": 0.32, "rev-vdW-DF2": 0.56, "optB88-vdW": 0.26, "HSE06-D3(BJ)": 0.24, "ωB97M-V": 0.35}, {"member": "amorphous InGaZnO₄ with 6.9 OH per nm²", "note": "Mo(CO)₆ → Mo(CO)₅* + CO.", "r²SCAN+rVV10": 0.3, "rev-vdW-DF2": 0.56, "optB88-vdW": 0.23, "HSE06-D3(BJ)": 0.33, "ωB97M-V": 0.36}, {"member": "amorphous MoO₃ with 4.1 OH per nm² (a model of molybdenum's native oxide)", "note": "Mo(CO)₆ → Mo(CO)₅* + CO. Its top is no saddle, but a structure on the way that stands in for one, so it's rough. D3's coefficients for Mo switch near these structures, by a step of about 0.18 eV for each such atom, so HSE06-D3(BJ)'s values are less sure.", "r²SCAN+rVV10": 0.59, "rev-vdW-DF2": 0.74, "optB88-vdW": 0.41, "HSE06-D3(BJ)": 0.78}, {"member": "amorphous SiO₂ with 4.1 F per nm²", "note": "Mo(CO)₆ → Mo(CO)₅* + CO. Its saddle is very loose, or another motion's.", "r²SCAN+rVV10": 0.95, "rev-vdW-DF2": 1.09, "optB88-vdW": 0.75, "HSE06-D3(BJ)": 0.84, "ωB97M-V": 0.79}, {"member": "amorphous SiO₂ with 4.1 OH per nm²", "note": "Mo(CO)₆ → Mo(CO)₅* + CO.", "r²SCAN+rVV10": 0.37, "rev-vdW-DF2": 0.52, "optB88-vdW": 0.14, "HSE06-D3(BJ)": 0.25, "ωB97M-V": 0.22}, {"member": "amorphous SiO₂ with 4.1 Si–CH₃ per nm²", "note": "Mo(CO)₆ → Mo(CO)₅* + CO.", "r²SCAN+rVV10": 0.81, "rev-vdW-DF2": 0.9, "optB88-vdW": 0.59, "HSE06-D3(BJ)": 0.68, "ωB97M-V": 0.65}, {"member": "amorphous Si₂N₂O with 1.7 NH₂, 3.4 OH and 3.4 NH per nm²", "note": "Mo(CO)₆ → Mo(CO)₅* + CO.", "r²SCAN+rVV10": 0.57, "rev-vdW-DF2": 0.71, "optB88-vdW": 0.42, "HSE06-D3(BJ)": 0.52, "ωB97M-V": 0.54}, {"member": "amorphous Si₃N₄ with 4.3 F and 4.3 NH per nm²", "note": "Mo(CO)₆ → Mo(CO)₅* + CO.", "r²SCAN+rVV10": 0.75, "rev-vdW-DF2": 0.89, "optB88-vdW": 0.62, "HSE06-D3(BJ)": 0.61, "ωB97M-V": 0.63}, {"member": "amorphous Si₃N₄ with 4.3 NH₂ and 4.3 NH per nm²", "note": "Mo(CO)₆ → Mo(CO)₅* + CO.", "r²SCAN+rVV10": 0.54, "rev-vdW-DF2": 0.66, "optB88-vdW": 0.43, "HSE06-D3(BJ)": 0.49, "ωB97M-V": 0.57}, {"member": "amorphous Ta₂O₅ with 4.7 OH per nm²", "note": "Mo(CO)₆ → Mo(CO)₅* + CO.", "r²SCAN+rVV10": 0.42, "rev-vdW-DF2": 0.66, "optB88-vdW": 0.35, "HSE06-D3(BJ)": 0.29, "ωB97M-V": 0.4}, {"member": "amorphous TiO₂ with 4.1 OH per nm²", "note": "Mo(CO)₆ → Mo(CO)₅* + CO.", "r²SCAN+rVV10": 0.56, "rev-vdW-DF2": 0.76, "optB88-vdW": 0.49, "HSE06-D3(BJ)": 0.46, "ωB97M-V": 0.56}, {"member": "amorphous WO₃ with 4.1 OH per nm² (a model of tungsten's native oxide)", "note": "Mo(CO)₆ → Mo(CO)₅* + CO. Its top is the highest structure on the lowest way through all that DFT's search calculated, and may be no true saddle. D3's coefficients for W switch near these structures, by a step of about 0.13 eV for each such atom, so HSE06-D3(BJ)'s values are less sure.", "r²SCAN+rVV10": 0.59, "rev-vdW-DF2": 0.76, "optB88-vdW": 0.46, "HSE06-D3(BJ)": 0.67}, {"member": "bare Co(0001)", "note": "Mo(CO)₆ → Mo(CO)₅* + CO*. Its saddle is very loose, or another motion's. The search for poses also met a reacted state (Mo(CO)₆ → MoC₅O₅* + CO*) at about -4.1 eV in r²SCAN+rVV10, below the bound molecule and every product on the surface that is given. No path to it is given, so the molecule may be held more firmly than these values and rates suggest.", "r²SCAN+rVV10": -2.7, "rev-vdW-DF2": -2.47, "optB88-vdW": -2.33}, {"member": "bare CoSi₂(111), ending in a Si–Co–Si trilayer", "note": "Mo(CO)₆ → Mo(CO)₅* + CO*. One of its bonds parts where no saddle was located, so its saddle is that of another stage. The face has rearranged under the bound molecule, in that 1 of its Si–Si bonds parted. The binding includes that, and no barrier to it was searched for. The bound molecule has a bond far longer than in the gas (Mo–C, by 24%), so it's only loosely called whole.", "r²SCAN+rVV10": -0.8, "rev-vdW-DF2": -0.29, "optB88-vdW": -0.07}, {"member": "bare Cu(110)", "note": "Mo(CO)₆ → MoC₅O₅* + CO*. The bound molecule, or a like form of it, lies on its path, past a saddle at -0.45 eV in r²SCAN+rVV10. That saddle counts in the rate from the gas and in desorption, though another way in might be lower. The top that is given is the highest after it, and its vibrations are estimated.", "r²SCAN+rVV10": -1.29, "rev-vdW-DF2": -0.49, "optB88-vdW": -0.5}, {"member": "bare Mo(110)", "note": "Mo(CO)₆ → Mo(CO)₅* + CO*. One of its bonds parts where no saddle was located, so its saddle is that of another stage. The bound molecule has a bond far longer than in the gas (Mo–C, by 22%), so it's only loosely called whole.", "r²SCAN+rVV10": -5.31, "rev-vdW-DF2": -4.62, "optB88-vdW": -4.32}, {"member": "bare Pt(111)", "note": "Mo(CO)₆ → Mo(CO)₅* + CO*. The search for poses also met a reacted state (Mo(CO)₆ → MoC₄O₄* + CO* + CO*) at about -4.1 eV in r²SCAN+rVV10, below the bound molecule and every product on the surface that is given. No path to it is given, so the molecule may be held more firmly than these values and rates suggest.", "r²SCAN+rVV10": -2.89, "rev-vdW-DF2": -2.16, "optB88-vdW": -2.05}, {"member": "bare Rh(111)", "note": "Mo(CO)₆ → Mo(CO)₅* + CO*. A path with no barrier was found. In its product's settled form a further bond (Mo–C) is 32% longer than in the gas, and so has all but parted. The search for poses also met a reacted state (Mo(CO)₆ → MoC₄O₄* + CO* + CO*) at about -5.4 eV in r²SCAN+rVV10, below the bound molecule and every product on the surface that is given. No path to it is given, so the molecule may be held more firmly than these values and rates suggest."}, {"member": "bare TiC(100)", "note": "Mo(CO)₆ → Mo(CO)₅* + CO*. Its saddle is very loose, or another motion's.", "r²SCAN+rVV10": -0.87, "rev-vdW-DF2": -0.49, "optB88-vdW": -0.56}, {"member": "bare TiN(100)", "note": "Mo(CO)₆ → Mo(CO)₅* + CO*. Its saddle is DFT's version of a proposed path's top, and wasn't joined to the reactants and the product, so a higher one may lie on the way.", "r²SCAN+rVV10": -1.09, "rev-vdW-DF2": -0.57, "optB88-vdW": -0.82}, {"member": "bare W(110)", "note": "Mo(CO)₆ → Mo(CO)₅* + CO*. Its top is no saddle, but a structure on the way that stands in for one, so it's rough. The bound molecule has a bond far longer than in the gas (Mo–C, by 27%), so it's only loosely called whole.", "r²SCAN+rVV10": -5.6, "rev-vdW-DF2": -4.84, "optB88-vdW": -4.5}, {"member": "bare WC(0001), ending in W", "note": "Mo(CO)₆ → MoC₄O₄* + CO* + CO*. A path with no barrier was found. Its path starts from a shallow minimum 4.64 eV above the bound molecule in r²SCAN+rVV10, so a molecule that has settled needs at least that much. Bonds other than its own changed too, and the energies include that."}, {"member": "bare amorphous HfO₂", "note": "Mo(CO)₆ → Mo(CO)₅* + CO. Another reaction is quicker, but mostly turns back (Mo(CO)₆ → MoC₆O₆*, with new covalent bonds). D3's coefficients for Mo switch near these structures, by a step of about 0.09 eV for each such atom, so HSE06-D3(BJ)'s values are less sure.", "r²SCAN+rVV10": -0.24, "rev-vdW-DF2": 0.1, "optB88-vdW": -0.17, "HSE06-D3(BJ)": -0.23, "ωB97M-V": -0.19}, {"member": "bare tetragonal W₂N(001), of the β-Mo₂N type", "note": "Mo(CO)₆ → MoC₅O₅* + CO*. One of its bonds parts where no saddle was located, so its saddle is that of another stage. Its saddle is very loose, or another motion's.", "r²SCAN+rVV10": -3.79, "rev-vdW-DF2": -2.85, "optB88-vdW": -2.76}, {"member": "chlorinated monoclinic HfO₂(-111), with 2.3 terminal Cl and 6.9 bridging Cl per nm²", "note": "Mo(CO)₆ → Mo(CO)₅* + CO.", "r²SCAN+rVV10": 1.0, "rev-vdW-DF2": 1.08, "optB88-vdW": 0.85, "HSE06-D3(BJ)": 0.8, "ωB97M-V": 0.84}, {"member": "dried amorphous SiO₂, with strained, exposed Si and 1.4 free OH per nm²", "note": "Mo(CO)₆ → Mo(CO)₅* + CO.", "r²SCAN+rVV10": 0.64, "rev-vdW-DF2": 0.78, "optB88-vdW": 0.41, "HSE06-D3(BJ)": 0.53}, {"member": "hydroxylated monoclinic ZrO₂(-111), with 4.5 bridging OH per nm²", "note": "Mo(CO)₆ → Mo(CO)₅* + CO. Another reaction is quicker, but mostly turns back (Mo(CO)₆ → MoC₆O₆*, with new covalent bonds).", "r²SCAN+rVV10": 0.31, "rev-vdW-DF2": 0.56, "optB88-vdW": 0.29, "HSE06-D3(BJ)": 0.25, "ωB97M-V": 0.37}, {"member": "hydroxylated rutile SnO₂(110), with 4.7 terminal OH and 4.7 bridging OH per nm²", "note": "Mo(CO)₆ → Mo(CO)₅* + CO.", "r²SCAN+rVV10": 0.79, "optB88-vdW": 0.65, "HSE06-D3(BJ)": 0.79}, {"member": "hydroxylated wurtzite ZnO(0001), with 5.6 bridging OH per nm²", "note": "Mo(CO)₆ → MoC₆O₆*, with new covalent bonds, and then H₂O leaves to the gas, having formed from the face's own OH groups. Its by-product was taken away and the rest relaxed. A short scan of any bond that held it met nothing harder than the reaction itself, but no saddle was searched for, so the rate is an upper limit.", "r²SCAN+rVV10": -0.3, "rev-vdW-DF2": -0.08, "optB88-vdW": -0.3, "HSE06-D3(BJ)": -0.32, "ωB97M-V": -0.1}, {"member": "methylated amorphous SiO₂ (a model of SiOCH), with 2.8 Si–CH₃ and 1.4 OH per nm²", "note": "Mo(CO)₆ → Mo(CO)₅* + CO.", "r²SCAN+rVV10": 0.78, "rev-vdW-DF2": 0.86, "optB88-vdW": 0.55, "HSE06-D3(BJ)": 0.64, "ωB97M-V": 0.63}, {"member": "wurtzite CoO(0001) with 5.7 bridging OH per nm² (a model of cobalt's native oxide)", "note": "Mo(CO)₆ → Mo(CO)₅* + CO. On the cobalt oxide, rev-vdW-DF2 and optB88-vdW nearly close the slab's gap (to 0.1 and 0.2 eV, against 0.9 in r²SCAN+rVV10 and 2.6 in HSE06-D3(BJ)), so their values there deserve less trust. For two layers' loss by heat they put the products 0.4 to 1.1 eV (18 to 36%) below r²SCAN+rVV10's, where HSE06-D3(BJ) put them 0.3 eV above.", "r²SCAN+rVV10": 0.22, "rev-vdW-DF2": 0.39, "optB88-vdW": 0.17, "HSE06-D3(BJ)": 0.75}, {"member": "α-cristobalite SiO₂(101) with 4.9 Cl per nm²", "note": "Mo(CO)₆ → Mo(CO)₅* + CO.", "r²SCAN+rVV10": 1.04, "rev-vdW-DF2": 1.14, "optB88-vdW": 0.85, "HSE06-D3(BJ)": 0.94, "ωB97M-V": 0.86}, {"member": "α-cristobalite SiO₂(101) with 4.9 NH₂ per nm²", "note": "Mo(CO)₆ → Mo(CO)₅* + CO.", "r²SCAN+rVV10": 0.59, "rev-vdW-DF2": 0.7, "optB88-vdW": 0.43, "HSE06-D3(BJ)": 0.56, "ωB97M-V": 0.6}, {"member": "α-cristobalite SiO₂(101) with 4.9 OCH₃ per nm²", "note": "Mo(CO)₆ → Mo(CO)₅* + CO. The search for poses also met a reacted state (Mo(CO)₆ → MoC₅O₅* + CO(CH₃)*, with what it took from the face in brackets) at about -0.9 eV in r²SCAN+rVV10, below the bound molecule and every product on the surface that is given. No path to it is given, so the molecule may be held more firmly than these values and rates suggest.", "r²SCAN+rVV10": 0.81, "rev-vdW-DF2": 1.05, "optB88-vdW": 0.69, "HSE06-D3(BJ)": 0.89, "ωB97M-V": 0.72}, {"member": "α-cristobalite SiO₂(101) with 4.9 Si–H per nm²", "note": "Mo(CO)₆ → Mo(CO)₅* + CO. Another proposed path, which might be lower, came to nothing in DFT. Its saddle is very loose, or another motion's.", "r²SCAN+rVV10": 1.17, "rev-vdW-DF2": 1.29, "optB88-vdW": 1.02, "HSE06-D3(BJ)": 1.03, "ωB97M-V": 0.99}, {"member": "α-cristobalite SiO₂(101) with 4.9 single silanols per nm²", "note": "Mo(CO)₆ → Mo(CO)₅* + CO.", "r²SCAN+rVV10": 0.76, "rev-vdW-DF2": 0.9, "optB88-vdW": 0.62, "HSE06-D3(BJ)": 0.73, "ωB97M-V": 0.75}, {"member": "β-Si₃N₄(0001) with 6.0 Cl and 6.0 NH per nm²", "note": "Mo(CO)₆ → Mo(CO)₅* + CO.", "r²SCAN+rVV10": 1.18, "rev-vdW-DF2": 1.25, "optB88-vdW": 1.02, "HSE06-D3(BJ)": 1.06, "ωB97M-V": 1.02}, {"member": "β-Si₃N₄(0001) with 6.0 OH and 6.0 NH per nm²", "note": "Mo(CO)₆ → Mo(CO)₅* + CO.", "r²SCAN+rVV10": 0.86, "rev-vdW-DF2": 1.01, "optB88-vdW": 0.75, "HSE06-D3(BJ)": 0.82, "ωB97M-V": 0.8}, {"member": "θ-TaN(0001), with a full layer of NH in the places of the next N", "note": "Mo(CO)₆ → Mo(CO)₅* + CO. Its product is a neutral MoC₅O₅ with no bond to the face, which could desorb. That wasn't calculated, so its rate isn't that of anything's staying, and leaves out any escape before that product falls back.", "rev-vdW-DF2": 1.01, "optB88-vdW": 0.77}]}, {"quantity": "the fastest reaction's barrier from the bound molecule, in eV"}, {"quantity": "the fastest reaction's effective free-energy barrier G at 250 °C and 10 Pa, in eV, such that its rate for a site is (kT/h) exp(−G/kT)"}]}